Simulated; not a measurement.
{"material": "amorphous Si₂₀Ge₁₉As₁₅Te₄₆", "family": "selector and phase-change alloys", "design": {"base": "Te", "second": "Si", "second_percent": 20, "third": "Ge", "third_percent": 19, "fourth": "As", "fourth_percent": 15}, "nominal_atomic_percent": {"As": 15.0, "Ge": 19.0, "Si": 20.0, "Te": 46.0}, "method": "One cell of this glass, which learned potentials quenched from the melt and DFT then relaxed. One cell's values scatter about the glass's. The melts were cooled under a load, which was chosen to bring six trial glasses near their measured densities. So fast a quench leaves more disorder than a real glass has, and the composition may really crystallise or unmix. VASP then calculated the cells in r²SCAN+rVV10 at one k-point, without spin. A cell counts as relaxed if no force is over 0.15 eV/Å. A learned potential proposes how the ions follow a strain or a field, and directions in which it slides are pinned. That can leave one cell's modulus a fifth too high. The moduli are Voigt's averages, an upper bound. Neighbours are counted within 0.4 Å of the sum of their covalent radii but not across four-membered rings, and their means are over the atoms. The mean bond length averages each kind of bond's median. The formation energy is from the elements' crystals and molecules, whose runs had their own cutoff and k-meshes, with no correction. The electrons' responses are plain r²SCAN's. The spectrum is of independent electrons on a finer mesh, with the empty bands raised by HSE06's shift. Tauc's line is fitted where α is 100,000 to 400,000 per cm. The index is at 1550 nm, from that spectrum alone. The index leaves out the defects' absorption, below the Tauc gap or under 0.25 eV in r²SCAN. A nearly gapless cell's index can be a fifth from the others'.", "check_against_measurements": {"summary": "Against measurements on chalcogenide films and glasses, this method's mean error, and its root-mean-square error in a change, were: density 3% low and 4% (32 cases, and 1 with no value); Young's modulus 14% low and 20% (32 cases); index 7% high and 11% (18 cases); dielectric constant κ 4% high and 24% (8 cases, and 2 with no value); Tauc gap 22% low and 29% (27 cases). Over amorphous materials of all sorts, they were 1% high and 2% for 50 bond lengths, and 1% high and 13% for 53 coordination numbers. Between like materials the Tauc gap did no better than predicting no change. There were too few cases to judge dielectric constant κ. No formation energy or thermal conductivity was compared.", "properties": {"density": {"bar": "met", "least_change_taken_as_resolved": "10%"}, "Young's modulus": {"bar": "missed, with an error in a change of 20%, against a bar of 13% and 44% for predicting no change", "least_change_taken_as_resolved": "22%"}, "refractive index": {"bar": "missed, with an error in a change of 11%, against a bar of 3.5% and 22% for predicting no change", "least_change_taken_as_resolved": "13%"}, "mean bond length": {"bar": "missed, with an error in a change of 2.7% among films, against a bar of 2% and 22% for predicting no change", "least_change_taken_as_resolved": "4%"}, "mean coordination number": {"bar": "missed, with an error in a change of 13% (15% among films), against a bar of 10% and 69% for predicting no change", "least_change_taken_as_resolved": "17%"}}, "failed": {"Tauc gap, between like materials": "an error in a change of 29%, against a bar of 9% and 24% for predicting no change"}}, "atoms_in_the_cell": {"As": 14, "Ge": 19, "Si": 20, "Te": 46}, "density_g_per_cm3": 4.696, "youngs_modulus_gpa": 25.009, "mean_coordination": 2.889, "mean_bond_length_angstrom": 2.569, "formation_energy_ev_per_atom": 0.053, "bulk_modulus_gpa": 17.938, "shear_modulus_gpa": 9.865, "failures": [], "structure_from_the_learned_potential": {"cubic_cell_side_angstrom": 14.516, "positions_angstrom": {"As": [[7.358, 5.911, 3.203], [2.64, 7.675, 5.981], [5.205, 9.768, 4.248], [9.195, 9.082, 2.483], [11.598, 5.972, 2.856], [10.698, 11.725, 0.246], [1.779, 11.652, 4.82], [12.098, 4.708, 13.635], [13.211, 9.098, 1.973], [12.15, 8.356, 14.323], [8.649, 8.876, 13.045], [11.888, 11.386, 4.187], [2.288, 10.841, 1.216], [4.245, 10.429, 7.616]], "Ge": [[12.122, 11.723, 12.752], [0.017, 11.153, 11.994], [10.239, 0.747, 3.75], [13.096, 5.563, 6.866], [4.231, 9.532, 2.01], [4.195, 4.714, 8.497], [6.083, 4.124, 10.04], [0.985, 7.415, 4.045], [11.64, 2.889, 0.666], [8.471, 11.105, 11.794], [9.126, 4.899, 8.553], [11.313, 8.974, 5.546], [9.892, 6.805, 6.002], [7.266, 13.416, 4.646], [9.816, 5.15, 12.353], [5.917, 3.17, 12.301], [2.721, 6.77, 9.133], [1.663, 0.244, 7.814], [9.82, 12.995, 7.429]], "Si": [[0.694, 3.805, 2.303], [3.244, 9.926, 5.562], [3.963, 10.702, 12.023], [12.471, 11.369, 1.816], [0.733, 3.107, 9.498], [13.188, 13.725, 13.522], [1.751, 4.316, 13.06], [11.329, 8.303, 3.238], [9.539, 4.845, 3.424], [11.166, 6.308, 0.557], [9.197, 1.887, 10.535], [10.124, 9.475, 0.304], [2.251, 11.065, 8.761], [10.529, 12.029, 10.913], [3.347, 3.035, 14.207], [3.443, 13.354, 5.094], [6.239, 6.063, 5.306], [9.592, 11.173, 3.601], [5.246, 11.732, 13.676], [4.528, 7.48, 4.548]], "Te": [[7.716, 6.035, 10.672], [7.293, 2.071, 8.901], [0.556, 12.089, 7.119], [3.401, 12.579, 10.456], [8.273, 11.173, 5.759], [10.059, 3.992, 5.715], [2.233, 0.983, 5.313], [0.254, 5.586, 9.152], [10.998, 3.548, 10.044], [7.109, 13.158, 12.812], [4.265, 1.188, 12.783], [3.389, 13.047, 0.282], [6.348, 10.024, 0.598], [5.095, 13.343, 3.185], [7.498, 7.388, 7.018], [9.234, 2.896, 1.794], [14.14, 13.182, 1.314], [4.863, 12.945, 7.163], [1.965, 9.656, 13.34], [3.143, 2.419, 9.217], [10.634, 7.915, 11.604], [5.879, 3.806, 2.78], [10.744, 14.448, 10.055], [8.364, 2.383, 12.87], [0.736, 9.461, 9.978], [3.216, 5.947, 11.788], [8.778, 13.275, 2.391], [2.469, 2.033, 1.774], [5.365, 4.632, 14.483], [11.809, 13.608, 5.573], [1.212, 4.77, 4.556], [11.281, 0.816, 13.635], [0.543, 13.788, 11.857], [7.178, 10.297, 9.683], [13.77, 8.136, 6.204], [11.109, 10.931, 8.741], [11.088, 6.832, 8.385], [0.54, 5.55, 0.441], [13.119, 2.462, 2.752], [8.664, 6.259, 0.147], [3.688, 6.985, 2.19], [5.254, 8.788, 11.003], [5.183, 3.93, 6.132], [13.872, 1.675, 8.018], [8.236, 1.173, 5.507], [0.104, 2.749, 11.941]]}}, "structure_relaxed_by_dft": {"cubic_cell_side_angstrom": 14.633, "positions_angstrom": {"As": [[7.465, 5.921, 3.101], [2.708, 7.611, 6.056], [5.237, 9.744, 4.461], [9.316, 9.225, 2.513], [11.736, 6.14, 2.893], [10.784, 11.929, 0.207], [1.75, 11.547, 5.01], [12.485, 4.869, 13.923], [13.283, 9.324, 2.046], [12.308, 8.581, 14.506], [8.673, 9.112, 13.203], [12.05, 11.606, 4.227], [2.301, 10.719, 1.163], [4.149, 10.43, 7.934]], "Ge": [[12.227, 11.804, 12.786], [0.187, 11.22, 12.512], [10.316, 0.747, 3.749], [13.284, 5.476, 6.837], [4.296, 9.654, 2.186], [4.303, 4.723, 8.429], [6.134, 4.151, 10.139], [0.937, 7.503, 4.178], [11.924, 2.915, 0.74], [8.485, 11.247, 11.873], [9.224, 4.765, 8.633], [11.389, 9.062, 5.622], [10.08, 6.929, 6.198], [7.303, 13.612, 4.546], [9.975, 5.511, 12.387], [5.966, 3.102, 12.391], [2.946, 6.935, 8.754], [1.566, 0.232, 7.887], [9.78, 13.146, 7.542]], "Si": [[0.674, 3.833, 2.377], [3.288, 9.906, 5.824], [4.056, 10.512, 12.229], [12.532, 11.621, 1.803], [0.811, 3.23, 9.435], [13.2, 13.874, 13.45], [1.681, 4.436, 13.055], [11.426, 8.454, 3.31], [9.698, 4.936, 3.345], [11.358, 6.525, 0.614], [9.169, 1.829, 10.713], [10.22, 9.671, 0.313], [2.103, 11.04, 9.056], [10.544, 12.178, 11.049], [3.235, 3.154, 14.247], [3.392, 13.299, 5.231], [6.325, 5.988, 5.231], [9.742, 11.316, 3.626], [5.265, 11.696, 13.83], [4.584, 7.431, 4.578]], "Te": [[7.861, 6.067, 10.724], [7.284, 2.001, 9.063], [0.53, 12.134, 7.279], [3.38, 12.462, 10.762], [8.316, 11.432, 5.764], [10.244, 4.204, 5.671], [2.139, 0.808, 5.338], [0.48, 5.724, 8.99], [11.003, 3.432, 10.128], [7.013, 13.213, 12.865], [4.144, 1.267, 12.875], [3.299, 12.943, 0.25], [6.437, 10.18, 0.797], [5.028, 13.335, 3.282], [7.542, 7.391, 6.938], [9.484, 2.989, 1.721], [14.196, 13.402, 1.156], [4.764, 12.926, 7.346], [2.549, 9.08, 13.718], [3.194, 2.443, 9.148], [10.604, 8.13, 11.676], [6.097, 3.818, 2.339], [10.781, 14.57, 10.198], [8.34, 2.271, 13.076], [0.463, 9.593, 10.233], [3.187, 5.983, 11.824], [8.823, 13.366, 2.364], [2.446, 2.125, 1.723], [5.276, 4.854, 14.374], [11.755, 13.799, 5.681], [1.315, 4.833, 4.567], [11.535, 1.157, 13.508], [0.373, 13.891, 11.756], [7.323, 10.295, 9.736], [13.845, 8.132, 6.293], [10.926, 11.018, 8.826], [11.273, 6.636, 8.525], [0.281, 5.574, 0.423], [13.265, 2.496, 2.918], [8.884, 6.396, 0.108], [3.707, 7.094, 2.184], [5.467, 8.747, 11.136], [5.288, 3.865, 6.131], [13.944, 1.798, 8.052], [8.191, 1.278, 5.378], [0.084, 2.922, 11.872]]}}, "run_times": ["melt and quench on a learned NEP in LAMMPS, and an anneal on PET-MAD-S 1.6, 6 runs (95 to 101 atoms): 695 to 1,445 s each on 4 vCPUs (AMD EPYC, Intel Xeon).", "r²SCAN+rVV10 relaxation in VASP, 6 runs (95 to 101 atoms): 507 to 1,463 s each on 16 vCPUs (AMD EPYC, Intel Xeon).", "r²SCAN response to a field in VASP, with no result: 81 s on 16 vCPUs (AMD EPYC).", "r²SCAN+rVV10 elastic constants in VASP, 6 runs (95 to 101 atoms): 637 to 1,037 s each on 16 vCPUs (AMD EPYC, Intel Xeon).", "HSE06 levels in VASP, 4 runs (95 to 101 atoms): 148 to 309 s each on 16 vCPUs (AMD EPYC).", "r²SCAN optical spectrum in VASP, 4 runs (95 to 101 atoms): 394 to 666 s each on 16 vCPUs (AMD EPYC, Intel Xeon).", "r²SCAN response to a field in VASP, 3 runs (99 to 101 atoms): 1,749 to 3,674 s each on 16 vCPUs (AMD EPYC, Intel Xeon).", "r²SCAN+rVV10 force constants in VASP, 3 runs (99 to 101 atoms): 508 to 576 s each on 16 vCPUs (AMD EPYC)."]}